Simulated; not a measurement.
{"material": "Ni(001) on LaGaO₃(010) (orthorhombic perovskite structure)", "family": "metal films on oxides and halides", "design": {"metal": "Ni(001)", "substrate": "LaGaO3(010)"}, "interface": "Ni(001) on LaGaO₃(010) (orthorhombic perovskite structure)", "metal_structure": "fcc", "model": "A clean film on a clean face, at 0 K. It is strained to a common cell with at least six of its atoms to a layer, and never to a smaller one or a multiple of that, even where the two lattices match, so it usually meets the face at many different sites. The work of adhesion is the work to part them, or twice the metal's surface energy if that is less. The contact angle follows from it by the Young–Dupré equation.", "method": "r²SCAN+rVV10 with PAW at 450 eV, in the DFT code. The learned potential PET-MAD searched for the face's reconstruction and the film's placing, and DFT relaxed the lowest that it found, with the ceramic's lower half held and the film's outer layers rigid. There is no dipole correction. The ceramic's surface energy is that of the lowest reconstruction that PET-MAD found in short searches of the face's smallest cell and of larger ones, by r²SCAN+rVV10, with its own PAW datasets and a smooth cutoff centred on 540 eV. It was relaxed on the slab's top, and the underside's share was taken off, so that the value is for a slab with it on both faces. A longer search might lower it. Each material's crystal, the ceramic's surface energy, the metal's and an insulator's band edges were calculated once beforehand, and aren't among this design's timed runs. The crystals and edges are from the DFT code, and a surface energy whose method isn't given above is from the DFT code.", "check_against_measurements": {"summary": "The work of adhesion was compared with published wetting, mostly read at second hand (Harding 1970, Ogino 1973, Li 1992, Gladkikh 2015, and others). Nearly all is of liquid drops, whose works were divided by 0.78, the median ratio of the liquids' measured tensions to the calculated surface energies. On 46 pairs, changes were 0.73 J/m² off, against 0.84 for predicting none, but changes of substrate alone were no better than predicting none, and Fe, Co and Ni on silica came out about 1 J/m² too low. So the least change is supported only for a change of metal. A single contact angle, fitted to all pairs, does better, at 0.60. Pairs that reacted in the laboratory were left out, though some are allowed here, such as Ti on MgO. The angle was not scored, and the height and the barrier are unchecked. Three pairs that were found later, on Y₂O₃ and BaTiO₃, were missed by 0.4 to 0.6 J/m², and leave those figures nearly as they are. Only 16 of the listed crystals were compared, so the rest are unchecked, as are films of Sb, Bi and compounds.", "properties": {"work of adhesion": {"bar": "missed, with an error in a change of 0.73 J/m² where at most 0.45 was allowed, and 73% of signs right where 80% were needed", "least_change_taken_as_resolved": "0.8 J/m²"}}, "failed": {"a work of adhesion's change between two substrates": "an error in a change of 0.68 J/m², against a bar of 0.45 and 0.60 for predicting no change"}}, "warnings": ["This face is polar, so half of its outermost plane was moved to the slab's other side. A real one may be compensated otherwise.", "The pair was screened for reactions by a potential with no spin, which can miss this metal's."], "caution": "Some of these results are doubtful; see the notes after them.", "work_of_adhesion_J_per_m2": null, "work_to_part_J_per_m2": null, "work_to_part_before_sides_relax_J_per_m2": null, "work_to_part_by_PET_MAD_J_per_m2": null, "given_back_as_sides_relax_J_per_m2": null, "contact_angle_degrees": null, "metal_surface_energy_J_per_m2": 2.91, "ceramic_surface_energy_mean_of_both_faces_J_per_m2": 1.6, "first_layer_above_highest_ceramic_atom_angstrom": 1.56, "first_layer_to_nearest_ceramic_atom": {"Ni–Ga": {"least_angstrom": 2.22, "mean_angstrom": 2.79, "film_atoms": 15, "film_atoms_near_the_least": 5, "near_means_within_angstrom": 0.35}, "Ni–O": {"least_angstrom": 1.9, "mean_angstrom": 2.57, "film_atoms": 15, "film_atoms_near_the_least": 7, "near_means_within_angstrom": 0.35}, "Ni–La": {"least_angstrom": 3.44, "mean_angstrom": 3.91, "film_atoms": 15, "film_atoms_near_the_least": 6, "near_means_within_angstrom": 0.35}}, "in_the_top_angstrom_of_a_cell_of_the_bare_face": "2 O and 1 Ga, for the reconstruction under the film", "area_angstrom2": 90.6, "film_principal_strains": [0.0782, -0.068], "angle_as_laid_between_film_shortest_in_plane_bond_and_face_shortest_repeat_degrees": 38.8, "k_mesh": [4, 2, 1], "electron_barrier_with_HSE06_edges_eV": null, "ceramic_HSE06_gap_on_its_mesh_eV": 5.53, "barrier_range_over_the_middle_atoms_eV": null, "barrier_definition": "The bulk's HSE06 conduction edge, lined up on the electrostatic potential at the slab's middle atoms, less the slab's r²SCAN+rVV10 Fermi level. The range is the span of those atoms' line-ups. That span is between single sites of a thin, relaxed slab, and isn't the mean's error. In 173 test designs the innermost atoms alone moved the mean by at most about 0.25 eV.", "bulk_HSE06_and_r2SCAN_edges_seconds_on_16_CPUs": 175, "crystals": ["LaGaO₃ is indexed in Pnma, with a = 5.481 Å, b = 7.755 Å, c = 5.508 Å, as DFT relaxed it. It started from the Crystallography Open Database's entry 1526869, which PET-MAD relaxed first."], "structure_relaxed_by_PET_MAD": {"cell_angstrom": [[-5.508, 5.481, 0.0], [-5.508, -10.962, 0.0], [0.0, 0.0, 33.673]], "elements": ["Ga", "Ga", "Ga", "O", "O", "O", "O", "O", "O", "La", "La", "La", "La", "La", "La", "O", "O", "O", "O", "O", "O", "O", "O", "O", "O", "O", "O", "Ga", "Ga", "Ga", "Ga", "Ga", "Ga", "O", "O", "O", "O", "O", "O", "La", "La", "La", "La", "La", "La", "O", "O", "O", "O", "O", "O", "O", "O", "O", "O", "O", "O", "Ga", "Ga", "Ga", "Ga", "Ga", "Ga", "O", "O", "O", "O", "O", "O", "La", "La", "La", "La", "La", "La", "O", "O", "O", "O", "O", "O", "O", "O", "O", "O", "O", "O", "Ga", "Ga", "Ga", "Ga", "Ga", "Ga", "O", "O", "O", "O", "O", "O", "La", "La", "La", "La", "La", "La", "O", "O", "O", "O", "O", "O", "O", "O", "O", "O", "O", "O", "Ga", "Ga", "Ga", "Ni", "Ni", "Ni", "Ni", "Ni", "Ni", "Ni", "Ni", "Ni", "Ni", "Ni", "Ni", "Ni", "Ni", "Ni", "Ni", "Ni", "Ni", "Ni", "Ni", "Ni", "Ni", "Ni", "Ni", "Ni", "Ni", "Ni", "Ni", "Ni", "Ni", "Ni", "Ni", "Ni", "Ni", "Ni", "Ni", "Ni", "Ni", "Ni", "Ni", "Ni", "Ni", "Ni", "Ni", "Ni", "Ni", "Ni", "Ni", "Ni", "Ni", "Ni", "Ni", "Ni", "Ni", "Ni", "Ni", "Ni", "Ni", "Ni", "Ni"], "positions_angstrom": [[-8.564, -2.47, 5.793], [-3.056, 3.01, 5.793], [-3.056, -2.47, 5.793], [-9.812, -3.659, 6.017], [-4.305, 1.822, 6.017], [-4.305, -3.659, 6.017], [-8.134, -0.841, 5.5], [-8.134, -6.322, 5.5], [-2.626, -0.841, 5.5], [-8.273, -5.282, 7.557], [-2.765, 0.199, 7.557], [-2.765, -5.282, 7.557], [-5.513, -8.082, 7.788], [-5.513, 2.88, 7.788], [-5.513, -2.601, 7.788], [-5.872, -0.149, 7.71], [-5.872, -5.63, 7.71], [-0.364, -0.149, 7.71], [-7.824, -2.779, 7.572], [-7.824, -8.26, 7.572], [-2.316, -2.779, 7.572], [-3.9, -6.669, 9.303], [-9.407, -6.669, 9.303], [-3.9, -1.188, 9.303], [-9.774, -3.915, 9.35], [-4.266, 1.566, 9.35], [-4.266, -3.915, 9.35], [-8.252, -2.719, 9.644], [-8.252, -8.2, 9.644], [-2.745, -2.719, 9.644], [-5.502, -5.475, 9.578], [-11.01, -5.475, 9.578], [-5.502, 0.006, 9.578], [-7.022, -4.224, 9.857], [-1.515, 1.257, 9.857], [-7.022, 1.257, 9.857], [-6.719, -1.539, 9.954], [-6.719, -7.02, 9.954], [-1.212, -1.539, 9.954], [-8.227, -0.103, 11.526], [-8.227, -5.584, 11.526], [-2.72, -0.103, 11.526], [-5.526, -2.857, 11.596], [-5.526, -8.338, 11.596], [-5.526, 2.624, 11.596], [-10.639, -5.432, 11.536], [-5.131, 0.049, 11.536], [-5.131, -5.432, 11.536], [-8.638, -2.695, 11.57], [-3.13, 2.786, 11.57], [-3.13, -2.695, 11.57], [-6.764, -1.493, 13.217], [-6.764, -6.974, 13.217], [-1.256, -1.493, 13.217], [-7.005, -4.234, 13.217], [-1.498, 1.247, 13.217], [-7.005, 1.247, 13.217], [-5.508, -5.481, 13.499], [0.0, 0.0, 13.499], [-5.508, -0.0, 13.499], [-8.261, -2.74, 13.499], [-2.754, 2.74, 13.499], [-2.754, -2.74, 13.499], [-9.757, -3.997, 13.796], [-4.255, 1.486, 13.787], [-4.241, -3.998, 13.788], [-4.015, -6.743, 13.782], [-9.526, -6.732, 13.777], [-4.016, -1.259, 13.786], [-8.29, -5.386, 15.44], [-2.806, 0.132, 15.45], [-2.781, -5.377, 15.442], [-5.494, -8.109, 15.437], [-5.47, 2.852, 15.47], [-5.449, -2.628, 15.459], [-5.882, -0.043, 15.456], [-5.882, -5.523, 15.424], [-0.409, -0.06, 15.443], [-7.862, -2.791, 15.476], [-7.918, -8.264, 15.469], [-2.365, -2.822, 15.49], [-4.011, -6.743, 17.064], [-9.518, -6.676, 17.087], [-3.959, -1.221, 17.059], [-9.786, -4.001, 17.075], [-4.3, 1.514, 17.138], [-4.271, -4.008, 17.079], [-8.245, -2.744, 17.41], [-2.783, 2.734, 17.465], [-2.767, -2.795, 17.455], [-5.471, -5.491, 17.348], [-5.53, 5.483, 17.36], [-5.472, -0.03, 17.395], [-6.97, -4.29, 17.724], [-1.546, 1.194, 17.71], [-7.004, 1.161, 17.78], [-6.663, -1.545, 17.745], [-6.72, -6.972, 17.627], [-1.17, -1.551, 17.762], [-8.078, -0.22, 19.504], [-8.262, -5.589, 19.323], [-2.599, -0.335, 19.426], [-5.574, -2.973, 19.42], [-5.454, -8.256, 19.226], [-5.477, 2.54, 19.424], [-10.623, -5.243, 19.442], [-4.945, -0.02, 19.427], [-4.96, -5.564, 19.441], [-8.65, -2.722, 19.271], [-3.131, 2.995, 19.339], [-3.244, -2.68, 19.31], [-6.678, -1.604, 21.036], [-5.746, -7.453, 21.45], [-6.496, 3.942, 21.034], [-6.919, -4.698, 21.029], [-1.732, 1.084, 21.292], [-6.743, 1.177, 21.035], [-5.252, -5.513, 21.343], [-0.077, 0.092, 21.268], [-5.395, -0.218, 21.249], [-8.735, -3.292, 23.042], [-7.125, -1.605, 22.878], [-5.615, 0.232, 23.4], [-4.265, 2.092, 23.082], [-8.34, -7.037, 23.054], [-7.202, -4.98, 22.852], [-5.271, -3.473, 22.969], [-3.928, -1.542, 22.933], [-2.594, 0.38, 22.825], [-6.551, -8.724, 22.671], [-4.868, -7.12, 23.06], [-3.501, -5.243, 22.922], [-7.341, 1.819, 22.704], [-6.004, 3.786, 22.879], [-9.922, -5.255, 23.134], [-10.339, -3.412, 24.73], [-8.791, -1.582, 24.716], [-7.417, 0.254, 24.739], [-5.951, 2.126, 24.735], [-4.448, 3.91, 24.737], [-8.383, -5.258, 24.813], [-6.99, -3.39, 24.692], [-5.47, -1.657, 24.74], [-3.877, 0.181, 24.771], [-2.525, 2.088, 24.686], [-6.612, -7.045, 24.685], [-5.176, -5.208, 24.667], [-3.59, -3.422, 24.604], [-2.176, -1.599, 24.621], [-0.802, 0.265, 24.599], [-8.62, -3.414, 26.44], [-7.152, -1.586, 26.44], [-5.683, 0.24, 26.44], [-4.214, 2.068, 26.44], [-8.253, -7.068, 26.44], [-6.785, -5.24, 26.44], [-5.316, -3.414, 26.44], [-3.847, -1.586, 26.44], [-2.379, 0.24, 26.44], [-6.418, -8.894, 26.44], [-4.949, -7.068, 26.44], [-3.48, -5.24, 26.44], [-7.519, 2.068, 26.44], [-6.05, 3.894, 26.44], [-10.089, -5.24, 26.44], [-10.273, -3.414, 28.173], [-8.804, -1.586, 28.173], [-7.336, 0.24, 28.173], [-5.867, 2.068, 28.173], [-4.398, 3.894, 28.173], [-8.437, -5.24, 28.173], [-6.968, -3.414, 28.173], [-5.5, -1.586, 28.173], [-4.031, 0.24, 28.173], [-2.562, 2.068, 28.173], [-6.601, -7.068, 28.173], [-5.132, -5.24, 28.173], [-3.664, -3.414, 28.173], [-2.195, -1.586, 28.173], [-0.726, 0.24, 28.173]]}, "structure_relaxed_by_DFT": {"cell_angstrom": [[-5.508, 5.481, 0.0], [-5.508, -10.962, 0.0], [0.0, 0.0, 33.673]], "elements": ["Ga", "Ga", "Ga", "O", "O", "O", "O", "O", "O", "La", "La", "La", "La", "La", "La", "O", "O", "O", "O", "O", "O", "O", "O", "O", "O", "O", "O", "Ga", "Ga", "Ga", "Ga", "Ga", "Ga", "O", "O", "O", "O", "O", "O", "La", "La", "La", "La", "La", "La", "O", "O", "O", "O", "O", "O", "O", "O", "O", "O", "O", "O", "Ga", "Ga", "Ga", "Ga", "Ga", "Ga", "O", "O", "O", "O", "O", "O", "La", "La", "La", "La", "La", "La", "O", "O", "O", "O", "O", "O", "O", "O", "O", "O", "O", "O", "Ga", "Ga", "Ga", "Ga", "Ga", "Ga", "O", "O", "O", "O", "O", "O", "La", "La", "La", "La", "La", "La", "O", "O", "O", "O", "O", "O", "O", "O", "O", "O", "O", "O", "Ga", "Ga", "Ga", "Ni", "Ni", "Ni", "Ni", "Ni", "Ni", "Ni", "Ni", "Ni", "Ni", "Ni", "Ni", "Ni", "Ni", "Ni", "Ni", "Ni", "Ni", "Ni", "Ni", "Ni", "Ni", "Ni", "Ni", "Ni", "Ni", "Ni", "Ni", "Ni", "Ni", "Ni", "Ni", "Ni", "Ni", "Ni", "Ni", "Ni", "Ni", "Ni", "Ni", "Ni", "Ni", "Ni", "Ni", "Ni", "Ni", "Ni", "Ni", "Ni", "Ni", "Ni", "Ni", "Ni", "Ni", "Ni", "Ni", "Ni", "Ni", "Ni", "Ni"], "positions_angstrom": [[-8.564, -2.47, 5.793], [-3.056, 3.01, 5.793], [-3.056, -2.47, 5.793], [-9.812, -3.659, 6.017], [-4.305, 1.822, 6.017], [-4.305, -3.659, 6.017], [-8.134, -0.841, 5.5], [-8.134, -6.322, 5.5], [-2.626, -0.841, 5.5], [-8.273, -5.282, 7.557], [-2.765, 0.199, 7.557], [-2.765, -5.282, 7.557], [-5.513, -8.082, 7.788], [-5.513, 2.88, 7.788], [-5.513, -2.601, 7.788], [-5.872, -0.149, 7.71], [-5.872, -5.63, 7.71], [-0.364, -0.149, 7.71], [-7.824, -2.779, 7.572], [-7.824, -8.26, 7.572], [-2.316, -2.779, 7.572], [-3.9, -6.669, 9.303], [-9.407, -6.669, 9.303], [-3.9, -1.188, 9.303], [-9.774, -3.915, 9.35], [-4.266, 1.566, 9.35], [-4.266, -3.915, 9.35], [-8.252, -2.719, 9.644], [-8.252, -8.2, 9.644], [-2.745, -2.719, 9.644], [-5.502, -5.475, 9.578], [-11.01, -5.475, 9.578], [-5.502, 0.006, 9.578], [-7.022, -4.224, 9.857], [-1.515, 1.257, 9.857], [-7.022, 1.257, 9.857], [-6.719, -1.539, 9.954], [-6.719, -7.02, 9.954], [-1.212, -1.539, 9.954], [-8.227, -0.103, 11.526], [-8.227, -5.584, 11.526], [-2.72, -0.103, 11.526], [-5.526, -2.857, 11.596], [-5.526, -8.338, 11.596], [-5.526, 2.624, 11.596], [-10.639, -5.432, 11.536], [-5.131, 0.049, 11.536], [-5.131, -5.432, 11.536], [-8.638, -2.695, 11.57], [-3.13, 2.786, 11.57], [-3.13, -2.695, 11.57], [-6.764, -1.493, 13.217], [-6.764, -6.974, 13.217], [-1.256, -1.493, 13.217], [-7.005, -4.234, 13.217], [-1.498, 1.247, 13.217], [-7.005, 1.247, 13.217], [-5.508, -5.481, 13.499], [0.0, 0.0, 13.499], [-5.508, 0.0, 13.499], [-8.261, -2.74, 13.499], [-2.754, 2.74, 13.499], [-2.754, -2.74, 13.499], [-9.757, -3.995, 13.781], [-4.251, 1.489, 13.779], [-4.243, -3.996, 13.776], [-4.012, -6.739, 13.773], [-9.524, -6.734, 13.773], [-4.013, -1.256, 13.776], [-8.28, -5.39, 15.424], [-2.784, 0.118, 15.431], [-2.766, -5.386, 15.423], [-5.487, -8.12, 15.424], [-5.47, 2.843, 15.454], [-5.458, -2.64, 15.439], [-5.876, -0.041, 15.439], [-5.884, -5.53, 15.421], [-0.399, -0.054, 15.432], [-7.856, -2.803, 15.46], [-7.894, -8.271, 15.463], [-2.357, -2.819, 15.469], [-3.981, -6.736, 17.037], [-9.497, -6.691, 17.062], [-3.959, -1.233, 17.031], [-9.775, -4.001, 17.047], [-4.271, 1.507, 17.12], [-4.264, -4.01, 17.061], [-8.255, -2.766, 17.393], [-2.761, 2.734, 17.446], [-2.757, -2.796, 17.42], [-5.456, -5.509, 17.338], [-5.494, 5.474, 17.343], [-5.452, -0.031, 17.364], [-6.969, -4.307, 17.712], [-1.514, 1.189, 17.712], [-6.979, 1.163, 17.733], [-6.669, -1.551, 17.701], [-6.694, -6.995, 17.65], [-1.167, -1.554, 17.712], [-8.063, -0.232, 19.406], [-8.187, -5.608, 19.349], [-2.589, -0.32, 19.372], [-5.532, -2.948, 19.344], [-5.465, -8.308, 19.254], [-5.463, 2.564, 19.357], [-10.56, -5.332, 19.385], [-4.925, -0.039, 19.377], [-4.941, -5.565, 19.38], [-8.665, -2.732, 19.259], [-3.128, 2.986, 19.327], [-3.218, -2.682, 19.277], [-6.648, -1.6, 20.988], [-5.902, -7.356, 21.387], [-6.534, 3.917, 21.007], [-6.807, -4.563, 21.013], [-1.646, 1.089, 21.182], [-6.744, 1.17, 20.918], [-5.21, -5.516, 21.268], [-0.057, 0.034, 21.199], [-5.404, -0.191, 21.195], [-8.745, -3.283, 23.067], [-7.205, -1.516, 22.836], [-5.647, 0.258, 23.359], [-4.281, 2.099, 23.102], [-8.349, -7.041, 23.066], [-7.21, -4.989, 22.829], [-5.313, -3.444, 22.948], [-3.953, -1.516, 22.955], [-2.628, 0.385, 22.743], [-6.565, -8.73, 22.679], [-4.904, -7.095, 23.018], [-3.545, -5.212, 22.961], [-7.352, 1.828, 22.591], [-6.045, 3.824, 22.895], [-9.952, -5.244, 23.108], [-10.367, -3.382, 24.706], [-8.828, -1.555, 24.708], [-7.441, 0.29, 24.726], [-5.991, 2.153, 24.718], [-4.477, 3.931, 24.727], [-8.419, -5.249, 24.804], [-7.021, -3.375, 24.685], [-5.52, -1.627, 24.715], [-3.914, 0.193, 24.751], [-2.551, 2.089, 24.674], [-6.636, -7.037, 24.682], [-5.225, -5.19, 24.65], [-3.653, -3.39, 24.581], [-2.211, -1.578, 24.636], [-0.826, 0.291, 24.574], [-8.657, -3.396, 26.453], [-7.188, -1.569, 26.453], [-5.719, 0.258, 26.453], [-4.251, 2.085, 26.453], [-8.29, -7.05, 26.453], [-6.821, -5.223, 26.453], [-5.352, -3.396, 26.453], [-3.883, -1.569, 26.453], [-2.415, 0.258, 26.453], [-6.454, -8.877, 26.453], [-4.985, -7.05, 26.453], [-3.516, -5.223, 26.453], [-7.555, 2.085, 26.453], [-6.086, 3.912, 26.453], [-10.125, -5.223, 26.453], [-10.309, -3.396, 28.186], [-8.84, -1.569, 28.186], [-7.372, 0.258, 28.186], [-5.903, 2.085, 28.186], [-4.434, 3.912, 28.186], [-8.473, -5.223, 28.186], [-7.004, -3.396, 28.186], [-5.536, -1.569, 28.186], [-4.067, 0.258, 28.186], [-2.598, 2.085, 28.186], [-6.637, -7.05, 28.186], [-5.169, -5.223, 28.186], [-3.7, -3.396, 28.186], [-2.231, -1.569, 28.186], [-0.763, 0.258, 28.186]]}, "notes_on_the_results": {"warnings": ["To fit the cell, the film is strained by over 7% in one direction, far more than a thick film would hold.", "The film wasn't laid on the reconstruction whose surface energy is given, but on a costlier one. On the lower one its height, its structure and any barrier could differ a good deal."], "why_null": "Values of work_of_adhesion_J_per_m2, work_to_part_J_per_m2, work_to_part_before_sides_relax_J_per_m2, work_to_part_by_PET_MAD_J_per_m2, given_back_as_sides_relax_J_per_m2, contact_angle_degrees, electron_barrier_with_HSE06_edges_eV and barrier_range_over_the_middle_atoms_eV that aren't known to be sound are left out."}, "run_times": ["search of a film's placings with PET-MAD (180 atoms): 348 s on 16 vCPUs (AMD EPYC).", "r²SCAN+rVV10 relaxation of a slab (180 atoms): 841 s on 60 vCPUs (Intel Xeon).", "r²SCAN+rVV10 relaxation of a slab, 4 runs (60 to 120 atoms): 79 to 2,958 s each on 16 vCPUs (AMD EPYC, Intel Xeon).", "r²SCAN+rVV10 levels of a slab (180 atoms): 404 s on 60 vCPUs (Intel Xeon)."]}